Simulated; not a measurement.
{"formula": "Mn2TaSi", "space_group": "Fm-3m", "property": "orbital make-up of the electronic states", "method": {"name": "r²SCAN, with Löwdin's projections of the states", "program": "our DFT code", "known_error": "In our tests on 61 crystals, our DFT code and VASP agreed within 0.05 eV on a centre and 1 point on a share nine times in ten, but another choice of orbitals often changes a share by 10 to 60% of itself, and typically moves a centre by 0.1 eV, or by 0.3 for an early metal's d and 0.7 for a metal's p."}, "notes": ["Our DFT code projects the states on free atoms' orbitals, made orthogonal by Löwdin's method, and our own script averages over energy, so counts and shares are approximate.", "A shell's centre is the mean energy of the middle 80% of its filled states, over all its element's atoms, and its marks are the means around their 10% and 90% points. Its count includes its share of the bonds, so a formally empty shell has one too.", "Energies are from the Fermi level, and states are counted down to −12 eV, or −17 for Ta 5d and Si 3p. A shell may have gaps between its marks, so its centre is a mean and needn't be a level. Weight in a distant band can pull a mark far out, and the centre too.", "Densities of states are of both spins, and are converged to about 5%, except beside narrow peaks and in dips. Those at the Fermi level are averaged over about 0.1 eV, so beside a steep edge they take in its tail.", "The rest of the states lies in shells that aren't named, such as most elements' outer s, or in no orbital, as between the atoms. Most metals' empty p shells aren't projected on, so their neighbours' counts and shares take in part of that weight.", "These states are calculated without spin–orbit coupling, which would split Ta 5d.", "The remaining notes are on the crystal's structure and ground state.", "r²SCAN can give a metal moments that are too large, or that the real one lacks, and can choose the wrong order."], "values": {"filled_shells": {"Mn 3d": {"electrons_per_atom": 6.1, "centre_eV": -1.83, "lower_mark_eV": -4.2, "upper_mark_eV": -0.4}, "Ta 5d": {"electrons_per_atom": 4.1, "centre_eV": -3.15, "lower_mark_eV": -6.4, "upper_mark_eV": -1.7}, "Si 3p": {"electrons_per_atom": 3.0, "centre_eV": -4.5, "lower_mark_eV": -6.4, "upper_mark_eV": -2.1}}, "states_at_the_fermi_level_per_eV_per_atom": 0.67, "mean_states_per_eV_per_atom_in_ranges_from_the_fermi_level": {"−1.5 to 0 eV": 1.05, "−0.3 to 0 eV": 0.77, "0 to 0.3 eV": 0.48, "0 to 1.5 eV": 0.44}, "shares_at_the_fermi_level_percent": {"Mn 3d": 89, "Si 3p": 2, "Ta 5d": 1, "the rest": 8}, "states_at_the_fermi_level_per_eV_per_atom_of_its_element": {"Mn 3d": 1.19, "Ta 5d": 0.034, "Si 3p": 0.05}}, "structure": {"cell": {"a": 5.83}, "sites": [["Mn", "8c", 0.25, 0.25, 0.25], ["Ta", "4a", 0, 0, 0], ["Si", "4b", 0.5, 0.5, 0.5]], "relaxed_in": "r²SCAN", "starting_structure": "a calculated one from the Alexandria database"}, "ground_state": {"method": "r²SCAN", "program": "our DFT code", "energy_above_hull_meV_per_atom": 171, "magnetic_order": "ferromagnetic"}, "notes_on_the_results": {"notes": ["Within 1.5 eV of the Fermi level the density of states, per eV and atom and averaged over about 0.1 eV, is highest (1.47) at −1.25 eV. Within 1.5 eV of the Fermi level it is lowest (0.021) at +0.80 eV."]}, "run_times": {"this_property": ["Our DFT code, r²SCAN single point with density of states (4 atoms, 11×11×11 k-mesh, 20×20×20 k-mesh for the density of states, spin-polarised): 25 s on 4 vCPUs (AMD EPYC)."]}}